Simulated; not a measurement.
{"formula": "Y3RhAu", "space_group": "P-1", "property": "electric field gradients and quadrupole couplings", "method": {"name": "r²SCAN", "program": "dft", "known_error": "These runs use's own PAW data, which differ from the ground state's."}, "notes": ["The gradients are for atoms at rest. Vzz is the tensor's principal value of largest size. A coupling is the size of eQVzz/h, for the isotope's tabulated quadrupole moment Q (Stone, IAEA, INDC(NDS)-0833, 2021). A site's number counts its element's sites in the structure's order.", "Spin–orbit coupling is left out, which can move the gradients at and beside Au. In our tests it moved some heavy elements' by next to nothing, and Bi's in Bi₂Se₃ by over half."], "caution": "Some of these results are doubtful; see the notes after them.", "structure": {"cell": {"a": 5.599, "b": 6.601, "c": 7.893, "alpha": 101.73, "beta": 96.78, "gamma": 115.14}, "sites": [["Y", "2i", 0.0293, 0.2104, 0.3297], ["Y", "2i", 0.3089, 0.8507, 0.1496], ["Y", "2i", 0.3498, 0.471, 0.7708], ["Rh", "2i", 0.2318, 0.1704, 0.978], ["Au", "2i", 0.4128, 0.7489, 0.4976]], "relaxed_in": "r²SCAN", "starting_structure": "a calculated one from the Alexandria database"}, "values": {"sites": {"Y1": {"Vzz_1e21_V_per_m2": 4.76, "asymmetry": 0.5}, "Y2": {"Vzz_1e21_V_per_m2": 4.07, "asymmetry": 0.6}, "Y3": {"Vzz_1e21_V_per_m2": -7.58, "asymmetry": 0.62}, "Rh": {"Vzz_1e21_V_per_m2": -6.59, "asymmetry": 0.72}, "Au": {"Vzz_1e21_V_per_m2": -6.59, "asymmetry": 0.69, "Vzz_axis": "at 81° to its shortest bond (to Y)", "isotope": "197Au", "quadrupole_coupling_size_MHz": 87.1, "highest_NQR_line_MHz": 46.9}}}, "ground_state": {"method": "r²SCAN", "program": "dft", "energy_above_hull_meV_per_atom": 91, "magnetic_order": "none"}, "notes_on_the_results": {"notes": ["By Löwdin's projections in the DFT code, Au's d orbitals hold 9.59 electrons, and dxy + dx²−y² − (dxz + dyz)/2 − dz² is −0.01, with z along the axis of Vzz. These counts move charge from anions to cations, so they compare only between sites with like neighbours, and to about 0.03 electron. A positive imbalance makes Vzz more positive, but uneven p orbitals, which aren't counted, often outweigh it.", "The gradient at Au is less sure than the known error says. Those of linear gold(I) were 11 to 38% too small, and those of square-planar gold(III) up to 1.9 mm/s off, most of all where the measured one is near zero.", "At Y1, Y2, Y3 and Rh, a coarser mesh of k-points may change the gradient by up to a quarter, or by 0.04 × 10²¹ V/m² where it is small."]}, "run_times": {"this_property": ["r²SCAN single point with electric field gradients (10 atoms, 1,755 k-points): 89 s on 16 vCPUs (Intel Xeon).", "r²SCAN single point with electric field gradients on a coarser k-mesh as a check (10 atoms, 840 k-points): 86 s on 16 vCPUs (Intel Xeon).", "r²SCAN single point (10 atoms, 396 k-points): 63 s on 16 vCPUs (Intel Xeon).", "Together these used 63 vCPU-minutes."]}}